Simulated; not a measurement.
{"formula": "KBr", "space_group": "Fm-3m", "property": "the electronic and static permittivities, Born charges and optical vibrations at Γ", "method": {"name": "the dielectric response, starting from the crystal as relaxed in BLYP", "program": "our DFT code", "run_in": "BLYP", "as_run": ["Our DFT code calculated the response to a field and the vibrations at Γ by perturbation theory in BLYP, for the relaxed crystal."], "by_quantity": ["birefringence: BLYP, of the electrons alone, at long wavelengths; in size", "refractive index: BLYP, of the electrons alone, at long wavelengths"], "in_general": "Perturbation theory gives the electronic permittivity and, except in most magnets, the Born charges. Where it can't take the ground state's functional, another stands in. Harmonic vibrations give the ions' part. Against measurements, r²SCAN's electronic permittivity was typically 5% off (HSE06's 2%), at worst 31% high or 66% low, and the top frequency 3%. Across 120 crystals, r²SCAN's static permittivity was typically 4% off below 20, and 21% above. Our DFT code gives the electrons' response and force constants. A repeat uses VASP. Our own scripts take slopes where runs give only forces or Berry phases, impose symmetry and sum rules, find the modes, and apply Gonze and Lee's formulas."}, "notes": ["Our DFT code calculated the response to a field and the vibrations at Γ by perturbation theory in BLYP, for the relaxed crystal."], "structure": {"cell": {"a": 6.816}, "sites": [["K", "4a", 0, 0, 0], ["Br", "4b", 0.5, 0.5, 0.5]], "relaxed_in": "BLYP", "starting_structure": "a measured one from the Crystallography Open Database"}, "values": {"electronic_permittivity": 2.43, "static_permittivity": 6.0, "refractive_index": 1.558, "birefringence": 0, "lowest_optical_vibration_at_Γ_in_cm⁻¹": 92, "highest_vibration_at_Γ_without_the_longitudinal_shift_in_cm⁻¹": 92, "highest_vibration_at_Γ_with_the_longitudinal_shift_in_cm⁻¹": 145}, "notes_on_the_results": {"notes": ["Electronic permittivity ε∞, with the ions held: 2.43. Well below the gap and above the vibrations, the mean gives a refractive index of 1.558.", "Born charges in e, as means over directions: K +1.14, Br −1.14.", "Static permittivity, with the ions free and the cell held: 6.03. The ions' part comes from the vibration at 92 cm⁻¹, whose kinetic energy is 67% K and 33% Br.", "Optical vibrations at Γ, without the longitudinal shift, in cm⁻¹: 92* (×3). Those marked * are infrared-active. With the field that a long polar wave brings, the highest frequency in any direction is 145 cm⁻¹."]}, "run_times": {"this_calculation": ["Our DFT code, BLYP DFPT Γ-point phonons, permittivity and Born charges with their ground state (2 atoms, 5×5×5 k-mesh, 6×6×6 k-mesh for the field's response in a reduced basis): 10 s on 4 vCPUs (Intel Xeon)."]}}